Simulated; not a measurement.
{"formula": "K3Zn(NO3)Cl4", "space_group": "Pnma", "property": "phonon spectrum", "method": {"name": "harmonic phonons by finite displacements in r²SCAN", "program": "The DFT code for the forces and phonopy 4.13 for the interpolation, with our own scripts for the force constants and sums", "known_error": "In our tests of r²SCAN on insulators without moments, the highest optical frequency at Γ, without any longitudinal shift, was typically 1.3% from the measured one (91 crystals) and the entropy at 298 K 1.2% (62), with nine in ten within about 6 and 4%, but one soft polar mode was 30% too low."}, "notes": ["The force constants are from frozen waves at 8 distinct wavevectors, on a superlattice that is at least 18 Å across.", "The LO–TO splitting is from Born charges and ε∞ found by perturbation theory with r²SCAN.", "The optical frequencies at Γ are without the shift of the longitudinal modes.", "The sums over the modes are given whether or not the crystal survives to each temperature, and leave out anharmonicity and thermal expansion.", "An instability between the calculated wavevectors could be missed, as could a weak one to a uniform strain.", "The Debye temperature is that of a Debye spectrum with the same mean frequency, and can lie far from the usual one, which rests on the sound waves.", "The dispersion's lines are in the reciprocal axes of the conventional cell, and run from Γ up to the wave that doubles the primitive cell. A point with * is interpolated, which is least sure for the lowest branches, and can make a real mode imaginary. At ζ = 0 the longitudinal modes have their shift for that direction. Only the lowest and the highest modes are listed, and … stands for the rest.", "Wavevectors q are in the reciprocal axes of the conventional cell.", "The remaining notes are on the crystal's structure and ground state.", "The gap in r²SCAN is typically 20 to 30% too narrow, by our tests."], "values": {"has_imaginary_modes": false, "highest_frequency_cm-1": 1439, "optical_frequencies_at_gamma_cm-1": [31, 36, 39, 41, 42, 45, 52, 52, 55, 57, 59, 59, 60, 60, 61, 62, 62, 62, 64, 64, 65, 66, 69, 70, 72, 74, 74, 74, 77, 79, 80, 80, 80, 82, 84, 88, 88, 88, 90, 90, 90, 92, 93, 96, 96, 97, 103, 103, 103, 103, 104, 106, 106, 107, 110, 112, 112, 113, 114, 114, 116, 117, 118, 120, 121, 123, 123, 124, 124, 124, 126, 127, 129, 129, 134, 134, 136, 136, 140, 140, 142, 142, 145, 145, 152, 152, 153, 157, 158, 159, 160, 161, 162, 164, 164, 169, 171, 172, 174, 176, 177, 277, 278, 280, 286, 286, 288, 288, 288, 292, 292, 295, 297, 299, 300, 300, 300, 720, 720, 723, 723, 733, 733, 734, 734, 830, 830, 831, 831, 1085, 1085, 1085, 1085, 1379, 1379, 1414, 1414, 1416, 1420, 1424, 1425], "highest_longitudinal_frequency_at_gamma_cm-1": 1439, "frequencies_at_zone_boundary_cm-1": {"q = (0, 0, 1/2)": [20, 20, 25, 25, 39, 39, 47, 47, 52, 52, 54, 54, 55, 55, 56, 56, 62, 62, 62, 62, 63, 63, 66, 66, 68, 68, 68, 68, 73, 73, 75, 75, 76, 76, 81, 81, 83, 83, 86, 86, 88, 88, 88, 88, 93, 93, 95, 95, 103, 103, 104, 104, 107, 107, 107, 107, 108, 108, 109, 109, 113, 113, 115, 115, 119, 119, 123, 123, 123, 123, 126, 126, 128, 128, 129, 129, 133, 133, 137, 137, 141, 141, 144, 144, 146, 146, 148, 148, 152, 152, 155, 155, 161, 161, 163, 163, 165, 165, 170, 170, 177, 177, 179, 179, 277, 277, 286, 286, 288, 288, 292, 292, 292, 292, 297, 297, 300, 300, 300, 300, 720, 720, 723, 723, 733, 733, 734, 734, 831, 831, 831, 831, 1085, 1085, 1085, 1085, 1379, 1379, 1414, 1414, 1420, 1420, 1423, 1423], "q = (0, 1/2, 0)": [26, 26, 34, 34, 47, 47, 49, 49, 50, 50, 54, 54, 55, 55, 57, 57, 61, 61, 65, 65, 66, 66, 66, 66, 68, 68, 70, 70, 74, 74, 75, 75, 80, 80, 81, 81, 83, 83, 87, 87, 89, 89, 91, 91, 92, 92, 96, 96, 97, 97, 100, 100, 103, 103, 107, 107, 109, 109, 110, 110, 112, 112, 114, 114, 120, 120, 121, 121, 124, 124, 124, 124, 127, 127, 132, 132, 133, 133, 134, 134, 137, 137, 138, 138, 142, 142, 146, 146, 151, 151, 159, 159, 161, 161, 162, 162, 167, 167, 167, 167, 173, 173, 188, 188, 277, 277, 281, 281, 287, 287, 288, 288, 295, 295, 295, 295, 302, 302, 307, 307, 720, 720, 723, 723, 733, 733, 734, 734, 830, 830, 831, 831, 1085, 1085, 1085, 1085, 1379, 1379, 1415, 1415, 1422, 1422, 1433, 1433], "q = (1/2, 0, 0)": [31, 31, 33, 33, 43, 43, 45, 45, 46, 46, 47, 47, 56, 56, 56, 56, 57, 57, 61, 61, 63, 63, 64, 64, 72, 72, 73, 73, 74, 74, 75, 75, 77, 77, 81, 81, 83, 83, 84, 84, 92, 92, 93, 93, 96, 96, 96, 96, 99, 99, 100, 100, 104, 104, 106, 106, 110, 110, 110, 110, 111, 111, 114, 114, 120, 120, 120, 120, 124, 124, 125, 125, 131, 131, 132, 132, 134, 134, 138, 138, 139, 139, 142, 142, 150, 150, 154, 154, 154, 154, 154, 154, 155, 155, 163, 163, 167, 167, 171, 171, 172, 172, 173, 173, 278, 278, 280, 280, 287, 287, 289, 289, 292, 292, 293, 293, 299, 299, 310, 310, 721, 721, 721, 721, 733, 733, 733, 733, 830, 830, 830, 830, 1085, 1085, 1085, 1085, 1403, 1403, 1413, 1413, 1415, 1415, 1419, 1419], "q = (1/2, 1/2, 1/2)": [33, 33, 33, 33, 45, 45, 45, 45, 50, 50, 50, 50, 54, 54, 54, 54, 64, 64, 64, 64, 68, 68, 68, 68, 72, 72, 72, 72, 77, 77, 77, 77, 80, 80, 80, 80, 85, 85, 85, 85, 90, 90, 90, 90, 92, 92, 92, 92, 101, 101, 101, 101, 104, 104, 104, 104, 110, 110, 110, 110, 115, 115, 115, 115, 119, 119, 119, 119, 123, 123, 123, 123, 132, 132, 132, 132, 135, 135, 135, 135, 144, 144, 144, 144, 149, 149, 149, 149, 154, 154, 154, 154, 157, 157, 157, 157, 165, 165, 165, 165, 176, 176, 176, 176, 279, 279, 279, 279, 287, 287, 287, 287, 292, 292, 292, 292, 307, 307, 307, 307, 721, 721, 721, 721, 734, 734, 734, 734, 830, 830, 830, 830, 1085, 1085, 1085, 1085, 1405, 1405, 1405, 1405, 1421, 1421, 1421, 1421], "q = (1/2, 1/2, 0)": [33, 33, 33, 33, 39, 39, 39, 39, 50, 50, 50, 50, 60, 60, 60, 60, 64, 64, 64, 64, 68, 68, 68, 68, 70, 70, 70, 70, 75, 75, 75, 75, 80, 80, 80, 80, 86, 86, 86, 86, 89, 89, 89, 89, 96, 96, 96, 96, 99, 99, 99, 99, 107, 107, 107, 107, 112, 112, 112, 112, 115, 115, 115, 115, 118, 118, 118, 118, 120, 120, 120, 120, 127, 127, 127, 127, 137, 137, 137, 137, 141, 141, 141, 141, 149, 149, 149, 149, 154, 154, 154, 154, 158, 158, 158, 158, 165, 165, 165, 165, 176, 176, 176, 176, 279, 279, 279, 279, 287, 287, 287, 287, 292, 292, 292, 292, 307, 307, 307, 307, 721, 721, 721, 721, 734, 734, 734, 734, 830, 830, 830, 830, 1085, 1085, 1085, 1085, 1405, 1405, 1405, 1405, 1422, 1422, 1422, 1422], "q = (1/2, 0, 1/2)": [35, 35, 37, 37, 39, 39, 40, 40, 49, 49, 51, 51, 53, 53, 58, 58, 60, 60, 60, 60, 62, 62, 65, 65, 65, 65, 74, 74, 75, 75, 76, 76, 81, 81, 82, 82, 82, 82, 83, 83, 90, 90, 92, 92, 94, 94, 95, 95, 97, 97, 100, 100, 102, 102, 106, 106, 107, 107, 108, 108, 110, 110, 115, 115, 121, 121, 123, 123, 125, 125, 128, 128, 130, 130, 134, 134, 135, 135, 139, 139, 140, 140, 145, 145, 148, 148, 151, 151, 153, 153, 156, 156, 156, 156, 161, 161, 169, 169, 171, 171, 171, 171, 172, 172, 278, 278, 280, 280, 288, 288, 289, 289, 292, 292, 293, 293, 299, 299, 310, 310, 721, 721, 721, 721, 733, 733, 733, 733, 830, 830, 830, 830, 1085, 1085, 1085, 1085, 1405, 1405, 1409, 1409, 1416, 1416, 1418, 1418], "q = (0, 1/2, 1/2)": [39, 39, 40, 40, 45, 45, 47, 47, 50, 50, 53, 53, 54, 54, 56, 56, 60, 60, 61, 61, 67, 67, 68, 68, 70, 70, 73, 73, 74, 74, 75, 75, 75, 75, 82, 82, 83, 83, 84, 84, 86, 86, 86, 86, 93, 93, 94, 94, 98, 98, 98, 98, 104, 104, 107, 107, 108, 108, 109, 109, 110, 110, 116, 116, 116, 116, 124, 124, 125, 125, 126, 126, 131, 131, 131, 131, 132, 132, 136, 136, 137, 137, 141, 141, 146, 146, 146, 146, 152, 152, 158, 158, 160, 160, 160, 160, 165, 165, 168, 168, 172, 172, 188, 188, 277, 277, 282, 282, 287, 287, 288, 288, 295, 295, 295, 295, 301, 301, 308, 308, 720, 720, 723, 723, 733, 733, 734, 734, 830, 830, 831, 831, 1085, 1085, 1085, 1085, 1379, 1379, 1415, 1415, 1420, 1420, 1431, 1431]}, "dispersion_cm-1": {"(ζ, 0, 0)": {"ζ = 0": [0, 0, 0, 31, 36, 39, 41, 42, 45, 52, 52, 55, 57, 59, 59, 60, 60, "…", 1414, 1416, 1420, 1424, 1425], "ζ = 1/4*": [17, 18, 27, 34, 38, 41, 42, 42, 48, 52, 53, 53, 54, 55, 58, "…", 1414, 1416, 1416, 1416, 1421, 1422], "ζ = 1/2": [31, 31, 33, 33, 43, 43, 45, 45, 46, 46, 47, 47, 56, 56, 56, 56, 57, 57, 61, 61, 63, 63, 64, 64, 72, 72, 73, 73, 74, 74, "…", 1085, 1085, 1403, 1403, 1413, 1413, 1415, 1415, 1419, 1419]}, "(0, ζ, 0)": {"ζ = 0": [0, 0, 0, 31, 36, 39, 41, 42, 45, 52, 52, 55, 57, 59, 59, 60, 60, "…", 1414, 1420, 1424, 1425, 1439], "ζ = 1/4*": [13, 17, 31, 37, 40, 42, 43, 44, 46, 47, 54, 55, 56, 56, 58, "…", 1415, 1421, 1424, 1427, 1437], "ζ = 1/2": [26, 26, 34, 34, 47, 47, 49, 49, 50, 50, 54, 54, 55, 55, 57, 57, 61, 61, 65, 65, 66, 66, 66, 66, 68, 68, 71, 71, 74, 74, "…", 1085, 1085, 1379, 1379, 1415, 1415, 1422, 1422, 1433, 1433]}, "(0, 0, ζ)": {"ζ = 0": [0, 0, 0, 31, 36, 39, 41, 43, 45, 52, 52, 55, 58, 59, 59, 60, 60, "…", 1414, 1416, 1422, 1424, 1425], "ζ = 1/4*": [10, 13, 25, 28, 35, 37, 40, 48, 48, 51, 52, 55, 57, 57, 59, 59, "…", 1414, 1418, 1423, 1423, 1424], "ζ = 1/2": [20, 20, 25, 25, 39, 39, 47, 47, 52, 52, 53, 53, 55, 55, 56, 56, 62, 62, 62, 62, 63, 63, 65, 65, 68, 68, 68, 68, 73, 73, "…", 1085, 1085, 1379, 1379, 1414, 1414, 1420, 1420, 1423, 1423]}}, "density_of_states": {"bin_width_cm-1": 100, "percent_of_modes": [35, 37, 9, 2, 0, 0, 0, 6, 3, 0, 3, 0, 0, 1, 4]}, "mean_frequency_cm-1": 279, "mean_frequency_by_element_cm-1": {"K": 105, "Zn": 156, "N": 938, "Cl": 141, "O": 459}, "debye_temperature_of_the_mean_frequency_K": 535, "widest_gap_cm-1": 408, "branch_groups": [{"branches": 104, "range_cm-1": [0, 191], "kinetic_energy_percent": {"Cl": 35, "K": 35, "O": 20}}, {"branches": 16, "range_cm-1": [277, 312], "kinetic_energy_percent": {"Cl": 74, "Zn": 26}}, {"branches": 4, "range_cm-1": [720, 723], "kinetic_energy_percent": {"O": 93}}, {"branches": 4, "range_cm-1": [733, 734], "kinetic_energy_percent": {"O": 93}}, {"branches": 4, "range_cm-1": [830, 831], "kinetic_energy_percent": {"N": 77, "O": 23}}, {"branches": 4, "range_cm-1": [1085, 1085], "kinetic_energy_percent": {"O": 100}}, {"branches": 8, "range_cm-1": [1379, 1439], "kinetic_energy_percent": {"N": 71, "O": 29}}], "zero_point_energy_meV_per_atom": 51.9, "vibrational_free_energy_meV_per_atom": {"50 K": 51, "100 K": 46, "200 K": 24, "298 K": -8, "600 K": -143, "1000 K": -378}, "vibrational_entropy_J_per_K_mol_atoms": {"50 K": 5.7, "100 K": 14.5, "200 K": 26.7, "298 K": 34.7, "600 K": 50.2, "1000 K": 62.3}, "isochoric_heat_capacity_J_per_K_mol_atoms": {"50 K": 9.4, "100 K": 15.6, "200 K": 19.3, "298 K": 20.9, "600 K": 23.1, "1000 K": 24.2}, "isochoric_specific_heat_at_298_K_J_per_g_K": 0.648, "mean_on_site_force_constant_N_per_m": {"K": 29, "Zn": 135, "N": 945, "Cl": 59, "O": 375}, "rms_displacement_along_one_axis_at_298_K_Å": {"K": 0.177, "Zn": 0.154, "N": 0.149, "Cl": 0.189, "O": 0.18}, "rms_displacement_along_one_axis_at_0_K_Å": {"K": 0.07, "Zn": 0.054, "N": 0.062, "Cl": 0.072, "O": 0.079}, "rms_displacement_by_axis_at_298_K_Å": {"K": {"a": 0.186, "b": 0.17, "c": 0.174}, "Zn": {"a": 0.162, "b": 0.152, "c": 0.146}, "N": {"a": 0.141, "b": 0.16, "c": 0.145}, "Cl": {"a": 0.202, "b": 0.188, "c": 0.177}, "O": {"a": 0.162, "b": 0.174, "c": 0.201}}}, "structure": {"cell": {"a": 9.248, "b": 9.672, "c": 12.004}, "sites": [["K", "4c", 0.0768, 0.25, 0.0393], ["K", "8d", 0.1252, 0.5057, 0.317], ["Zn", "4c", 0.178, 0.25, 0.5913], ["N", "4c", 0.342, 0.25, 0.2696], ["Cl", "4c", 0.124, 0.25, 0.7767], ["Cl", "4c", 0.4652, 0.25, 0.0022], ["Cl", "8d", 0.193, 0.5588, 0.0501], ["O", "4c", 0.2117, 0.25, 0.2401], ["O", "8d", 0.0947, 0.6376, 0.786]], "relaxed_in": "r²SCAN", "starting_structure": "a measured one from the Crystallography Open Database"}, "ground_state": {"method": "r²SCAN", "program": "dft", "energy_above_hull_meV_per_atom": 0, "magnetic_order": "none"}, "notes_on_the_results": {"notes": ["The zone's boundary is listed only where a wave doubles the cell. The softest mode there has 36% of its kinetic energy on Cl, 30% on K, 16% on Zn and 14% on O, and moves the atoms mostly along b."]}, "run_times": {"this_property": ["r²SCAN single point, 178 runs: from 19 s (48 atoms, 16 k-points) to 2.4 min (96 atoms, 8 k-points) on 16 vCPUs (Intel Xeon), summing to 2.7 h.", "r²SCAN DFPT permittivity and Born charges with their ground state (48 atoms, 8 k-points, further k-points of its own for the field's response): 98 s on 16 vCPUs (Intel Xeon).", "phonopy, phonon spectrum and thermal properties from given force constants (48 atoms): 11 s on 4 vCPUs (AMD EPYC).", "phonopy, phonon density of states from given force constants (48 atoms): 4 s on 4 vCPUs (AMD EPYC).", "phonopy, phonon dispersion from given force constants (48 atoms): 2 s on 4 vCPUs (Intel Xeon).", "Together these used 44 vCPU-hours."]}}